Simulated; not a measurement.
{"formula": "HfMo3", "space_group": "Immm", "property": "electric field gradients and quadrupole couplings", "method": {"name": "r²SCAN", "program": "dft", "known_error": "In our tests on 74 crystals, 83 quadrupole couplings of various elements lay typically 10% from the measured ones, and within 25% four times in five, though small ones can be far off."}, "notes": ["The gradients are for atoms at rest. Vzz is the tensor's principal value of largest size. A coupling is the size of eQVzz/h, for the isotope's tabulated quadrupole moment Q (Stone, IAEA, INDC(NDS)-0833, 2021). A site's number counts its element's sites in the structure's order.", "Spin–orbit coupling is left out, which can move the gradients at and beside Hf. In our tests it moved some heavy elements' by next to nothing, and Bi's in Bi₂Se₃ by over half."], "caution": "Some of these results are doubtful; see the notes after them.", "structure": {"cell": {"a": 3.228, "b": 4.551, "c": 9.124}, "sites": [["Hf", "2a", 0, 0, 0], ["Mo", "2c", 0.5, 0.5, 0], ["Mo", "4j", 0.5, 0, 0.2608]], "relaxed_in": "r²SCAN", "starting_structure": "a calculated one from the Alexandria database"}, "values": {"sites": {"Hf": {"Vzz_1e21_V_per_m2": 3.5, "asymmetry": 0.25, "Vzz_axis": "along a", "isotope": "177Hf", "quadrupole_coupling_size_MHz": 285, "highest_NQR_line_MHz": 60.7}, "Mo1": {"Vzz_1e21_V_per_m2": 4.24, "asymmetry": 0.77, "isotope": "95Mo", "quadrupole_coupling_size_MHz": 2.26, "highest_NQR_line_MHz": 0.62}, "Mo2": {"Vzz_1e21_V_per_m2": -2.64, "asymmetry": 0.88, "isotope": "95Mo", "quadrupole_coupling_size_MHz": 1.41, "highest_NQR_line_MHz": 0.379}}}, "ground_state": {"method": "r²SCAN", "program": "dft", "energy_above_hull_meV_per_atom": 69, "magnetic_order": "none"}, "notes_on_the_results": {"notes": ["At Mo1 and Mo2, a coarser mesh of k-points may change the gradient by up to a quarter, or by 0.04 × 10²¹ V/m² where it is small.", "Where the asymmetry is near 1, Vzz's sign and axis say little."]}, "run_times": {"this_property": ["r²SCAN single point with electric field gradients, 2 runs (4 atoms): 15 s (6,000 k-points) and 41 s (16,000 k-points) on 16 vCPUs (AMD EPYC)."]}}